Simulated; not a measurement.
{"formula": "GdCr2Al20", "space_group": "Fd-3m", "property": "magnetic moments under pressure", "method": {"name": "r²SCAN, from cells of slightly less and more volume with the shape and atoms relaxed, at 0 K", "program": "dft", "known_error": "In our tests of r²SCAN on three strongly magnetic metals, the net moment's fall with pressure was within 12% of the measured one in two of them, but three times too small in YFe₂, and in 29 crystals whose d ln m/d ln V was 1 or more, another meta-GGA found no magnetic order in half, and typically differed by a factor of two in the rest."}, "notes": ["The remaining notes are on the crystal's structure and ground state.", "r²SCAN puts the magnetic metals Cr, Fe and Co too low in energy beside many of their compounds, so one that has been made can seem unstable, most of all where that element is among its competing phases.", "r²SCAN can give a metal moments that are too large, or that the real one lacks, and can choose the wrong order."], "structure": {"origin_choice": 2, "cell": {"a": 14.355}, "sites": [["Gd", "8a", 0.125, 0.125, 0.125], ["Cr", "16d", 0.5, 0.5, 0.5], ["Al", "16c", 0, 0, 0], ["Al", "48f", 0.4885, 0.125, 0.125], ["Al", "96g", 0.0584, 0.0584, 0.3264]], "relaxed_in": "r²SCAN", "starting_structure": "a measured one from the Crystallography Open Database"}, "values": {"log_moment_slope_with_log_volume": 1.13, "hydrostatic_bulk_modulus_GPa": 93.6}, "ground_state": {"method": "r²SCAN", "program": "dft", "energy_above_hull_meV_per_atom": 3, "magnetic_order": "ferromagnetic"}, "notes_on_the_results": {"notes": ["With 2% less and more volume (steps of 0.02 in ln V), and the shape and atoms relaxed, in the same magnetic order, the pressure changes by +1.96 and −1.78 GPa, which is a bulk modulus of 93.6 GPa.", "The integral of the spin density's size, which is 0.55 μB per atom, changes by −2.23% when squeezed and by +2.29% when stretched, so d ln m/d ln V is 1.13. The net moment changes by −0.133 and +0.150 μB per formula unit."]}, "run_times": {"this_property": ["r²SCAN relaxation in a fixed cell, 3 runs (46 atoms, 5×5×5 k-mesh, spin-polarised, 3 steps): 34 to 54 s each on 16 vCPUs (AMD EPYC), summing to 2.3 min."]}}